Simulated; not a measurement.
{"formula": "Ti2SbS6", "space_group": "C2/m", "property": "one free layer's structure and bands, and the energy to peel it off the crystal", "method": {"name": "r²SCAN+rVV10", "program": "dft", "known_error": "In our tests its exfoliation energies lay within the wide scatter of measurements for three crystals and 35% under the one measurement for a fourth, and of gapless layers only graphene has been compared, whose work function it put 0.3 eV too low."}, "notes": ["The layer's values leave out spin–orbit coupling.", "The shortest contact between the crystal's layers is S–S.", "The layer was relaxed with about 14 Å of vacuum between its images, keeping its symmetry, and wasn't tested for distortions or unstable vibrations. Its cell is converged to about 0.3% by its stress, with any steps made between relaxations in fixed cells.", "The space group and the ground state are the bulk crystal's, as are the sizes of the errors in the later notes, though their warnings about the method hold for the layer too."], "caution": "Some of these results are doubtful; see the notes after them.", "structure": {"free_layer": {"layer_group_in_its_standard_setting": "c2/m11", "cell": {"a": 3.486, "b": 9.381, "gamma": 100.71}, "columns": ["element", "x", "y", "height_Å"], "atoms": [["Ti", 0.3265, 0.6531, -0.009], ["Ti", 0.6735, 0.3469, 0.009], ["Sb", 0.0, 0.0, 0.0], ["S", 0.5635, 0.127, -1.454], ["S", 0.2233, 0.4466, -1.429], ["S", 0.8832, 0.7665, -1.38], ["S", 0.1168, 0.2335, 1.38], ["S", 0.7767, 0.5534, 1.429], ["S", 0.4365, 0.873, 1.454]], "relaxed_in": "r²SCAN+rVV10"}, "bulk_crystal": {"cell": {"a": 15.763, "b": 3.486, "c": 7.182, "beta": 104.7}, "sites": [["Ti", "4i", 0.3262, 0, 0.6534], ["Sb", "2a", 0, 0, 0], ["S", "4i", 0.1677, 0, 0.1034], ["S", "4i", 0.1707, 0, 0.5824], ["S", "4i", 0.49, 0, 0.7353]], "relaxed_in": "r²SCAN+rVV10", "starting_structure": "a calculated one from the Alexandria database"}}, "values": {"exfoliation_energy_meV_per_Å2": 17.4, "exfoliation_energy_meV_per_atom": 62, "exfoliation_energy_from_a_better_stacking_meV_per_Å2": 19.1, "layer_band_gap_eV": 0.0, "layer_states_at_fermi_level_per_eV_per_atom": 0.21, "layer_work_function_eV": 5.86, "layer_magnetic_order": "none", "layer_thickness_between_outermost_nuclei_Å": 2.91, "layer_strain_when_freed_percent": 0.0, "layer_spacing_in_the_crystal_Å": 5.94, "shortest_contact_between_layers_Å": 3.47}, "ground_state": {"method": "r²SCAN+rVV10", "program": "dft", "energy_above_hull_meV_per_atom": 46, "magnetic_order": "none"}, "notes_on_the_results": {"notes": ["By an estimate from runs of rigid layers, the crystal would gain 1.7 meV/Å² by sliding its layers to another stacking."]}, "run_times": {"this_property": ["r²SCAN+rVV10 single point, 13 runs (9 atoms): from 9 s (96 k-points, cell with vacuum) to 26 s (1,056 k-points) on 16 vCPUs (AMD EPYC), summing to 4.0 min.", "r²SCAN+rVV10 relaxation in a fixed cell, 4 runs (9 atoms, 96 k-points, cell with vacuum): from 12 s to 19 s (both of those: 5 steps) on 16 vCPUs, summing to 62 s.", "r²SCAN+rVV10 single point with band energies (9 atoms, 96 k-points, bands at 114 k-points, cell with vacuum): 13 s on 16 vCPUs (AMD EPYC).", "Together these used 84 vCPU-minutes."]}}